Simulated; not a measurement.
{"formula": "Pt3AuSi6", "space_group": "R-3m", "property": "relaxed structure and formation energy", "method": {"name": "r²SCAN", "program": "dft", "known_error": "On alloys and other crystals with few anions or none in our tests, it missed measured formation enthalpies by 0.05 eV per atom and volumes by 1.5% on average. Its competing phases and elements may have used any of our builds. Put on one zero, their energies agreed within 0.13 meV per atom in nine of ten, but about one magnetic run in fifty ended in another state."}, "notes": ["A learned potential took the relaxation's first steps, and DFT finished it. No distortion of lower symmetry was looked for, except any that an order of spins or orbitals brings, so the crystal may be unstable against one.", "The values with spin–orbit coupling rest on a further run, with no atom moved. All the others leave it out.", "The hull is built from a list of measured and predicted phases of these elements, in the same method. Most of those were relaxed by a learned potential and then loosely by DFT, which in a few left the potential's cell as it was.", "In our tests the cohesive energies of 22 transition metals missed by 0.4 eV per atom on average, and a compound carries its elements' errors in proportion.", "The states at the Fermi level are averaged over about 0.1 eV.", "A label such as Pt1 counts that element's sites, in the structure's order.", "The formation energy is relative to fcc Pt, fcc Au and diamond Si.", "Our list of phases has no other structure of this formula, so none was compared."], "caution": "Some of these results are doubtful; see the notes after them.", "structure": {"cell": {"a": 3.977, "c": 35.983}, "sites": [["Pt", "3a", 0, 0, 0], ["Pt", "6c", 0, 0, 0.4254], ["Au", "3b", 0, 0, 0.5], ["Si", "6c", 0, 0, 0.0701], ["Si", "6c", 0, 0, 0.2095], ["Si", "6c", 0, 0, 0.3584]], "relaxed_in": "r²SCAN", "before_relaxation": {"source": "a guess, made by putting other elements into another crystal's structure, and relaxing or resizing it with learned potentials", "space_group": "R-3m", "cell": {"a": 3.973, "c": 36.101}, "sites": [["Pt", "3a", 0, 0, 0], ["Pt", "6c", 0, 0, 0.4258], ["Au", "3b", 0, 0, 0.5], ["Si", "6c", 0, 0, 0.0698], ["Si", "6c", 0, 0, 0.2089], ["Si", "6c", 0, 0, 0.3591]]}}, "values": {"formation_energy_eV_per_atom": -0.38, "energy_above_hull_meV_per_atom": 36, "cohesive_energy_eV_per_atom": 5.23, "band_gap_eV": 0.0, "states_at_fermi_level_per_eV_per_atom": 0.16, "unenhanced_sommerfeld_coefficient_mJ_per_K2_per_mol_of_atoms": 0.39, "density_g_per_cm3": 9.61, "volume_Å3_per_atom": 16.43, "magnetic_order": "none", "formation_energy_with_spin_orbit_eV_per_atom": -0.382, "band_gap_with_spin_orbit_eV": 0.0, "states_at_fermi_level_with_spin_orbit_per_eV_per_atom": 0.17, "dimensions_of_bonding": 3, "is_polar": false, "nearest_neighbours_Å": {"Pt–Si": 2.41, "Pt–Au": 2.69}, "neighbours": {"Pt1": "8 Si (6 at 2.47 and 2 at 2.52 Å) [cube]", "Pt2": "7 Si (1 at 2.41, 3 at 2.43 and 3 at 2.57 Å) and 1 Au at 2.69 Å", "Au": "2 Pt at 2.69 Å and 6 Si at 2.77 Å", "Si1": "4 Pt (3 at 2.43 and 1 at 2.52 Å) and 3 Si at 2.81 Å", "Si2": "3 Pt at 2.57 Å and 3 Au at 2.77 Å", "Si3": "4 Pt (1 at 2.41 and 3 at 2.47 Å) and 3 Si at 2.81 Å"}, "shortest_distances_of_other_pairs_Å": {"Pt–Pt": 3.98, "Au–Au": 3.98}, "lowest_mixture_of_other_formulas": [{"formula": "PtSi", "space_group": "Pnma", "share_of_atoms": 0.6, "formation_energy_eV_per_atom": -0.69, "structure_is_from": "the Materials Project"}, {"formula": "Si", "share_of_atoms": 0.275}, {"formula": "Au4Si", "space_group": "I-42m", "share_of_atoms": 0.125, "formation_energy_eV_per_atom": -0.019, "structure_is_from": "OQMD"}], "energy_above_that_mixture_meV_per_atom": 36}, "notes_on_the_results": {"notes": ["In a separate calculation of its elastic constants at 0 K, a strain lowered the structure's energy, so it came out mechanically unstable. These values are for it undistorted.", "The relaxed crystal is itself among the listed phases, one built by analogy with a form of Ni₃AuSi₆.", "No lower state came from starting with parallel spins."]}, "run_times": {"relaxation_and_ground_state": ["The learned potential PET-MAD, first guess at the structure, which DFT may not use (10 atoms): 16 s on 4 vCPUs (Intel Xeon).", "r²SCAN single point, 5 runs (10 atoms): from 6 s (196 k-points, light settings) to 14 s (675 k-points) on 4 vCPUs (Intel Xeon), summing to 49 s.", "r²SCAN relaxation (10 atoms, 256 k-points, 5 steps): 8 s on 16 vCPUs (Intel Xeon).", "r²SCAN single point with band energies (10 atoms, 338 k-points, bands at 140 k-points): 8 s on 16 vCPUs (Intel Xeon).", "r²SCAN single point with density of states (10 atoms, 128 k-points, 1,024-point k-mesh for the density of states): 11 s on 4 vCPUs (Intel Xeon).", "r²SCAN+SOC single point with density of states (10 atoms, 128 k-points, 1,024-point k-mesh for the density of states): 24 s on 16 vCPUs (Intel Xeon).", "Together these used 16 vCPU-minutes."]}}